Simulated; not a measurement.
{"case": "Na as an interstitial at the interface of SiO₂ on Si(001), model with a dimer", "method": "The results below are calculated by density functional theory, and not measured. Each follows the name of its functional. The learned potential PET-MAD relaxed 239 starting structures. From its lowest, the roomiest holes, forms found in other regions and displacements of the best, r²SCAN in our DFT code (PAW, 500 eV, Gaussian smearing of 0.1 eV) relaxed 44 to 0.02 eV/Å on a shifted 3×3 k-mesh, and gave the listed sites' values on 6×6. The slab has a dipole correction. Its two ends are held, at the distance that PET-MAD's relaxation or else the clean cell gave, unless r²SCAN's stress across it was over 0.3 GPa and so reset that. HSE06, also in our DFT code, ran on the whole cell at r²SCAN's structures. Its value is its difference from r²SCAN on 3×3, added to r²SCAN's. Taking that on 2×2 instead moves the energies and shifts that are given by up to 0.02 eV. For the lower density, only each region's lowest site, and any undistorted rival of a distorted one, were relaxed again by r²SCAN in a wider cell, with spin where they had it and values on 2×2. The meshes leave a change of under about 0.03 eV between the densities unresolved. A site has spin only where a moment is given. Nothing has spin–orbit coupling.", "check_against_measurements": "This method failed its check against measurements: at Si/SiO₂, r²SCAN missed six segregation energies from silicon's interior by 0.46 eV (root mean square), binding all five donors and acceptors 0.4 to 0.5 eV too weakly, and HSE06 did no better. Four energies that involve the oxide's interior put the dopant 2.5 to 4.6 eV too high there, and five potential steps missed measured changes in the band offset, mostly at unknown densities of dopant, by 1.06 eV, against 0.64 eV for guessing no change. No measurement tested the offsets themselves, which site is lowest, or any interface but SiO₂ on Si and on SiC.", "numerical_checks": "In 13 cases at insulators, r²SCAN single points in VASP came within 0.06 eV of our DFT code's for one segregation energy each and any shift, and a finer k-mesh moved those by up to 0.03 eV. A longer search found one lower site for that energy, of N by 0.18 eV, and a form of Se in Si that only a dense sheet can take.", "limits": "This is one ordered interface at 0 K, with one dopant atom in each cell. It has no steps, dislocations, vacancies, clusters or second phases, which can dominate a real sample, and nothing tests whether so much of the dopant would dissolve.", "interface": "Calculated figures here are r²SCAN's, unless another method is named. The slab has 29 Å of Si(001), at r²SCAN's lattice constant (a = 5.444 Å), under 14 Å of SiO₂. The oxide is one small network of SiO₄ tetrahedra, of about 2.2 g/cm³ on average, which stands in for the glass but repeats with the cell. The middle of its widest cage is about 2.9 Å from the nearest atom. No bond dangles, and hydrogen closes both outer faces. The cell has four Si atoms that bond both to O and to the semiconductor, with which they are counted. They lie in one plane, and of them two have one O neighbour and two have two O neighbours. One O atom bridges two of them. Two of them form a dimer. It is from 288 networks that were annealed by switching bonds under a model of springs. Of the denser ones with this bonding, the learned potential PET-MAD picked and annealed four of low energy, and r²SCAN's energies chose among those. A real interface has many local structures, and this is only one. It was relaxed in r²SCAN with its top free, and its outer atoms at both ends are held from then on. Two dozen coolings of 3 ps with PET-MAD, which began at 700 to 1900 K, all returned to it.", "definitions": "The segregation energy is that of the cell with Na on the lowest site found at the interface, less that with it on the lowest found in one side's interior, both as an interstitial. It is negative where the dopant prefers the interface, which reaches from about 3.9 Å under the boundary to 4.0 Å over it. The boundary is the height at which Si, below, meets SiO₂. The energies in sites count from that lowest site at the interface. Every cell is neutral and has one dopant, so in an interior too the dopants form a sheet. Its carriers can pass to the other side, 1 to 2 nm away, so that reference isn't a bulk crystal's at a set Fermi level. The shift, or potential step, is the rise that the dopant gives to the bands of SiO₂ against those of Si, from the electrostatic potential at each side's deep atoms. Na was also tried in place of O or Si, with DFT only where the potential put that near the lowest. Sites that replace different atoms are compared at the chemical potentials that the crystals Si and SiO₂ set, which is the oxygen-poor limit, with silica or germania in the quartz form.", "warnings": ["Some of these results are doubtful; see the notes after them."], "dopant_density_in_1e14_per_cm2": 1.69, "segregation_energy_eV": {"from the interior of Si": {"r2SCAN": -2.93, "HSE06": -2.88}, "from the interior of SiO₂": {"r2SCAN": null, "HSE06": null}}, "potential_step_eV": {"r2SCAN": -1.49, "HSE06": -1.51}, "lowest_site_at_the_interface": {"relaxed_in": "r2SCAN", "place": "the interface", "sort": "as an interstitial", "height_over_the_boundary_A": 0.8, "neighbours": "5 O at 2.36 to 3.12 Å and 3 Si at 3.28 to 3.38 Å"}, "partition_energy_eV": {"inside SiO₂ less inside Si": {"r2SCAN": null, "HSE06": null}}, "at_a_lower_density_in_r2SCAN": {"dopant_density_in_1e14_per_cm2": 0.42, "segregation_energy_eV": {"from the interior of Si": -3.06, "from the interior of SiO₂": null}, "potential_step_eV": -0.66, "neighbours_at_the_interface": "4 O at 2.40 to 2.74 Å"}, "sites": [{"relaxed_in": "r2SCAN", "place": "the interior of Si", "sort": "as an interstitial", "height_over_the_boundary_A": -14.1, "neighbours": "10 Si at 2.50 to 2.81 Å", "counts_as_the_interface": false, "energy_eV": {"r2SCAN": 2.93, "HSE06": 2.88}}, {"relaxed_in": "r2SCAN", "place": "the interior of Si", "sort": "as an interstitial", "height_over_the_boundary_A": -12.8, "neighbours": "10 Si at 2.50 to 2.80 Å", "counts_as_the_interface": false, "energy_eV": {"r2SCAN": 2.93}}, {"relaxed_in": "r2SCAN", "place": "the interface", "sort": "as an interstitial", "height_over_the_boundary_A": 0.2, "neighbours": "5 O at 2.30 to 2.86 Å and 8 Si at 2.95 to 3.28 Å", "counts_as_the_interface": true, "energy_eV": {"r2SCAN": 0.55}, "potential_step_eV": {"r2SCAN": -1.34}}, {"relaxed_in": "r2SCAN", "place": "the interface", "sort": "as an interstitial", "height_over_the_boundary_A": 0.8, "neighbours": "5 O at 2.36 to 3.12 Å and 3 Si at 3.28 to 3.38 Å", "counts_as_the_interface": true, "energy_eV": {"r2SCAN": 0.0, "HSE06": 0.0}, "potential_step_eV": {"r2SCAN": -1.49, "HSE06": -1.51}}, {"relaxed_in": "r2SCAN", "place": "the interface", "sort": "as an interstitial", "height_over_the_boundary_A": 1.3, "neighbours": "6 O at 2.30 to 2.77 Å and 6 Si at 3.00 to 3.23 Å", "counts_as_the_interface": true, "energy_eV": {"r2SCAN": 0.65}, "potential_step_eV": {"r2SCAN": -1.82}}, {"relaxed_in": "r2SCAN", "place": "the interior of SiO₂", "sort": "as an interstitial", "height_over_the_boundary_A": 7.0, "neighbours": "4 O at 2.36 to 2.67 Å", "counts_as_the_interface": false, "energy_eV": {"r2SCAN": 1.52}, "raises_the_upper_ends_levels_against_the_lowers_by_eV": {"r2SCAN": -2.69}}, {"relaxed_in": "r2SCAN", "place": "the interior of SiO₂", "sort": "as an interstitial", "height_over_the_boundary_A": 7.2, "neighbours": "4 O at 2.40 to 2.73 Å", "counts_as_the_interface": false, "energy_eV": {"r2SCAN": 1.48}, "raises_the_upper_ends_levels_against_the_lowers_by_eV": {"r2SCAN": -2.71}}], "change_in_an_electrons_potential_energy": {"about": "In r²SCAN, with the dopant on that lowest site: the median over the other atoms in slices of 4 Å, against the deep atoms of Si.", "height_over_the_boundary_A": [-29, -26, -22, -18, -14, -10, -6, -2, 2, 6, 10, 13], "eV": [0.01, 0.01, 0.0, -0.01, -0.03, -0.09, -0.2, -0.45, -1.4, -1.49, -1.49, -1.49]}, "why_null": ["For r²SCAN's segregation energy from SiO₂, HSE06's segregation energy from SiO₂, r²SCAN's partition energy, HSE06's partition energy and the lower density's energy from SiO₂: inside SiO₂ the dopant trades charge with Si, so that its energy there is largely that of charging the slab, and depends on its depth."], "structures": {"about": "Cartesian positions in Å, both relaxed in r²SCAN. The doped one has the lowest site at the interface, and began from PET-MAD's relaxed structure. Atoms count from 1.", "cell": [[7.6995, 0.0, 0.0], [0.0, 7.6995, 0.0], [0.0, 0.0, 58.105]], "boundary_z": 36.54, "held_atoms": [81, 82, 83, 84, 85, 86, 87, 88, 89, 90, 91, 92, 93, 94, 95, 96, 98, 99, 109, 112, 116, 117, 118, 119, 120, 128, 148, 150, 154, 157], "clean": ["Si 3.830 1.263 35.809", "Si 3.922 6.500 35.862", "Si 7.615 1.590 35.903", "Si 0.097 6.150 36.073", "Si 5.727 1.867 34.569", "Si 5.851 5.806 34.713", "Si 1.895 1.874 34.628", "Si 1.983 5.842 34.683", "Si 5.769 3.874 33.346", "Si 5.833 7.651 33.209", "Si 1.900 7.689 33.209", "Si 1.948 3.868 33.367", "Si 3.854 3.864 31.965", "Si 3.865 7.675 31.903", "Si 0.016 7.686 31.830", "Si 0.014 3.861 31.989", "Si 3.871 1.935 30.589", "Si 3.849 5.754 30.554", "Si 0.018 1.961 30.566", "Si 0.008 5.734 30.543", "Si 5.786 1.942 29.212", "Si 5.777 5.752 29.196", "Si 1.948 1.938 29.214", "Si 1.933 5.751 29.187", "Si 5.779 3.843 27.824", "Si 5.786 0.001 27.861", "Si 1.934 0.001 27.857", "Si 1.942 3.838 27.823", "Si 3.860 3.843 26.462", "Si 3.860 0.000 26.494", "Si 0.009 0.000 26.492", "Si 0.010 3.842 26.474", "Si 3.859 1.914 25.115", "Si 3.860 5.779 25.120", "Si 0.007 1.916 25.118", "Si 0.010 5.775 25.125", "Si 5.783 1.917 23.755", "Si 5.785 5.775 23.761", "Si 1.932 1.917 23.757", "Si 1.933 5.776 23.761", "Si 5.782 3.848 22.401", "Si 5.784 7.695 22.393", "Si 1.931 7.696 22.394", "Si 1.932 3.848 22.402", "Si 3.857 3.848 21.040", "Si 3.857 7.696 21.035", "Si 0.007 7.696 21.033", "Si 0.007 3.848 21.040", "Si 3.856 1.923 19.677", "Si 3.856 5.771 19.675", "Si 0.006 1.924 19.676", "Si 0.006 5.770 19.675", "Si 5.780 1.924 18.315", "Si 5.780 5.772 18.315", "Si 1.931 1.924 18.315", "Si 1.931 5.772 18.314", "Si 5.779 3.848 16.953", "Si 5.779 7.698 16.955", "Si 1.930 7.698 16.955", "Si 1.930 3.848 16.953", "Si 3.854 3.848 15.593", "Si 3.854 7.698 15.594", "Si 0.004 7.698 15.594", "Si 0.004 3.848 15.593", "Si 3.853 1.923 14.232", "Si 3.853 5.774 14.233", "Si 0.003 1.923 14.233", "Si 0.003 5.774 14.233", "Si 5.778 1.924 12.872", "Si 5.778 5.774 12.872", "Si 1.928 1.924 12.872", "Si 1.928 5.774 12.872", "Si 5.777 3.849 11.512", "Si 5.777 7.699 11.512", "Si 1.927 7.699 11.512", "Si 1.927 3.849 11.512", "Si 3.851 3.850 10.153", "Si 3.851 7.699 10.153", "Si 0.002 7.699 10.153", "Si 0.002 3.850 10.153", "Si 3.850 1.925 8.796", "Si 3.850 5.775 8.796", "Si 0.000 1.925 8.796", "Si 0.000 5.775 8.796", "Si 5.775 1.925 7.435", "Si 5.775 5.775 7.435", "Si 1.925 1.925 7.435", "Si 1.925 5.775 7.435", "H 5.775 0.771 6.500", "H 5.775 3.079 6.500", "H 5.775 6.929 6.500", "H 5.775 4.621 6.500", "H 1.925 3.079 6.500", "H 1.925 0.771 6.500", "H 1.925 4.621 6.500", "H 1.925 6.929 6.500", "Si 1.109 3.950 45.165", "Si 5.437 2.076 50.558", "Si 6.949 4.697 50.034", "Si 6.083 6.039 40.873", "Si 1.454 1.525 43.105", "Si 0.910 3.079 47.998", "Si 0.794 5.236 39.064", "Si 4.507 4.910 42.997", "Si 0.337 2.248 38.774", "Si 6.511 1.343 41.305", "Si 6.026 1.675 47.496", "Si 2.618 6.668 44.415", "Si 4.145 6.074 49.707", "Si 3.233 1.539 38.738", "Si 3.758 6.263 38.941", "Si 2.687 3.305 50.398", "Si 4.495 6.831 46.813", "Si 5.667 4.126 45.659", "Si 3.756 2.657 41.415", "H 1.689 3.427 51.462", "H 5.934 0.977 51.385", "H 3.866 7.063 50.750", "H 0.195 5.395 50.906", "O 5.722 5.689 49.702", "O 1.626 0.108 43.859", "O 2.267 5.815 39.336", "O 0.057 1.557 42.300", "O 5.256 5.469 46.432", "O 1.645 3.619 46.664", "O 5.381 2.872 46.626", "O 0.824 3.659 39.358", "O 6.391 3.371 50.792", "O 7.639 1.843 47.582", "O 3.809 6.324 43.363", "O 2.680 1.639 42.053", "O 7.213 4.153 45.229", "O 4.766 4.022 44.323", "O 5.286 2.279 41.771", "O 5.909 5.144 42.211", "O 3.597 2.680 39.808", "O 7.659 0.040 36.420", "O 3.922 0.153 39.166", "O 1.478 2.738 44.167", "O 6.929 1.640 39.766", "O 3.807 1.986 37.297", "O 3.997 5.891 37.389", "O 3.793 6.695 48.260", "O 3.478 4.116 42.036", "O 7.508 5.894 40.150", "O 7.686 4.257 48.649", "O 0.274 5.459 37.543", "O 3.237 4.766 49.974", "O 4.905 5.593 39.848", "O 2.010 2.610 49.087", "O 5.631 0.280 46.811", "O 3.315 7.191 45.774", "O 7.456 2.463 37.278", "O 3.904 2.405 50.969", "O 5.945 7.550 41.372", "O 1.779 5.318 44.667", "O 5.423 1.689 48.990", "O 1.633 1.280 38.684"], "doped": ["Si 3.817 1.238 35.784", "Si 3.899 6.541 35.824", "Si 7.596 1.581 35.898", "Si 0.052 6.174 36.044", "Si 5.713 1.868 34.576", "Si 5.823 5.841 34.688", "Si 1.878 1.879 34.670", "Si 1.956 5.860 34.720", "Si 5.759 3.881 33.360", "Si 5.815 7.675 33.197", "Si 1.888 7.702 33.246", "Si 1.930 3.878 33.412", "Si 3.832 3.873 31.989", "Si 3.837 7.690 31.925", "Si 0.015 7.700 31.838", "Si 0.009 3.870 32.014", "Si 3.854 1.950 30.605", "Si 3.835 5.763 30.575", "Si 0.011 1.974 30.579", "Si 0.002 5.744 30.560", "Si 5.774 1.955 29.234", "Si 5.766 5.761 29.221", "Si 1.937 1.952 29.227", "Si 1.924 5.761 29.205", "Si 5.768 3.854 27.845", "Si 5.777 0.011 27.885", "Si 1.925 0.011 27.875", "Si 1.934 3.851 27.837", "Si 3.853 3.854 26.476", "Si 3.853 0.009 26.512", "Si -0.001 0.010 26.510", "Si -0.001 3.853 26.490", "Si 3.852 1.923 25.131", "Si 3.853 5.789 25.135", "Si -0.002 1.926 25.135", "Si 0.001 5.786 25.141", "Si 5.776 1.926 23.770", "Si 5.778 5.785 23.774", "Si 1.924 1.926 23.773", "Si 1.925 5.785 23.776", "Si 5.776 3.856 22.414", "Si 5.777 7.704 22.406", "Si 1.924 7.704 22.407", "Si 1.926 3.856 22.416", "Si 3.850 3.855 21.052", "Si 3.850 7.703 21.047", "Si 0.001 7.704 21.044", "Si 0.001 3.855 21.052", "Si 3.850 1.931 19.688", "Si 3.850 5.778 19.687", "Si 0.001 1.931 19.687", "Si 0.001 5.777 19.686", "Si 5.775 1.930 18.325", "Si 5.775 5.777 18.324", "Si 1.926 1.930 18.325", "Si 1.926 5.777 18.324", "Si 5.775 3.853 16.961", "Si 5.775 7.703 16.963", "Si 1.925 7.703 16.963", "Si 1.926 3.853 16.961", "Si 3.850 3.852 15.599", "Si 3.850 7.702 15.601", "Si 0.000 7.702 15.601", "Si 0.000 3.852 15.600", "Si 3.850 1.927 14.238", "Si 3.850 5.778 14.238", "Si 0.000 1.927 14.238", "Si 0.000 5.777 14.238", "Si 5.775 1.926 12.876", "Si 5.775 5.777 12.876", "Si 1.925 1.926 12.876", "Si 1.925 5.777 12.876", "Si 5.775 3.851 11.515", "Si 5.775 7.701 11.515", "Si 1.925 7.701 11.515", "Si 1.925 3.851 11.515", "Si 3.850 3.850 10.154", "Si 3.850 7.700 10.154", "Si 0.000 7.700 10.154", "Si 0.000 3.850 10.154", "Si 3.850 1.925 8.795", "Si 3.850 5.775 8.795", "Si 0.000 1.925 8.795", "Si 0.000 5.775 8.795", "Si 5.775 1.925 7.434", "Si 5.775 5.775 7.434", "Si 1.925 1.925 7.434", "Si 1.925 5.775 7.434", "H 5.775 0.771 6.500", "H 5.775 3.079 6.500", "H 5.775 6.929 6.500", "H 5.775 4.621 6.500", "H 1.925 3.079 6.500", "H 1.925 0.771 6.500", "H 1.925 4.621 6.500", "H 1.925 6.929 6.500", "Si 1.108 3.947 45.163", "Si 5.437 2.076 50.558", "Si 6.949 4.697 50.034", "Si 6.052 6.035 40.845", "Si 1.442 1.520 43.109", "Si 0.909 3.078 47.998", "Si 0.752 5.251 39.012", "Si 4.492 4.899 42.986", "Si 0.353 2.253 38.779", "Si 6.496 1.337 41.323", "Si 6.028 1.668 47.496", "Si 2.621 6.664 44.418", "Si 4.145 6.074 49.707", "Si 3.251 1.553 38.688", "Si 3.741 6.270 38.870", "Si 2.687 3.305 50.398", "Si 4.504 6.821 46.814", "Si 5.666 4.115 45.652", "Si 3.740 2.642 41.409", "H 1.689 3.427 51.462", "H 5.934 0.977 51.385", "H 3.866 7.063 50.750", "H 0.195 5.395 50.906", "O 5.722 5.689 49.702", "O 1.636 0.112 43.873", "O 2.221 5.874 39.220", "O 0.019 1.524 42.350", "O 5.257 5.454 46.437", "O 1.643 3.614 46.662", "O 5.380 2.856 46.614", "O 0.848 3.676 39.336", "O 6.391 3.371 50.792", "O 7.639 1.841 47.584", "O 3.798 6.315 43.354", "O 2.637 1.634 42.020", "O 7.212 4.142 45.222", "O 4.763 4.020 44.316", "O 5.264 2.262 41.795", "O 5.884 5.139 42.184", "O 3.632 2.666 39.796", "O 7.628 0.049 36.495", "O 3.937 0.154 39.081", "O 1.487 2.744 44.158", "O 6.956 1.676 39.807", "O 3.860 2.085 37.289", "O 4.078 5.795 37.362", "O 3.794 6.692 48.259", "O 3.459 4.101 42.031", "O 7.483 5.878 40.140", "O 7.686 4.256 48.649", "O 0.095 5.415 37.538", "O 3.237 4.766 49.974", "O 4.865 5.583 39.821", "O 2.010 2.610 49.087", "O 5.643 0.266 46.818", "O 3.330 7.184 45.771", "O 7.373 2.463 37.320", "O 3.904 2.405 50.969", "O 5.912 7.549 41.336", "O 1.775 5.320 44.675", "O 5.423 1.689 48.990", "O 1.651 1.301 38.661", "Na 5.440 3.869 37.282"]}, "notes_on_the_results": {"warnings": ["The doped cell has a partly filled band. So its step includes the band bending in Si by any carriers that balance the dopant's charge, and isn't a change in the band offset."]}, "run_times": ["r²SCAN relaxation in our DFT code, 47 runs (158 to 159 atoms): 87 to 1,106 s each on 16 vCPUs (AMD EPYC).", "search of the dopant's sites with the learned potential PET-MAD (158 atoms): 565 s on 16 vCPUs (Intel Xeon).", "r²SCAN single point in our DFT code, 16 runs (2 to 159 atoms): 4 to 308 s each on 16 vCPUs (AMD EPYC).", "HSE06 single point in our DFT code, 6 runs (158 to 159 atoms): 99 to 302 s each on 16 vCPUs (AMD EPYC).", "r²SCAN relaxation in our DFT code, 3 runs (632 to 633 atoms): 343 to 1,844 s each on 60 vCPUs (Intel Xeon).", "r²SCAN single point in our DFT code, 3 runs (632 to 633 atoms): 129 to 479 s each on 32 vCPUs (AMD EPYC).", "r²SCAN band edges of a bulk crystal in our DFT code, 2 runs (2 atoms): 4 to 5 s each on 16 vCPUs (AMD EPYC).", "HSE06 band edges of a bulk crystal in our DFT code (2 atoms): 6 s on 16 vCPUs (AMD EPYC)."]}